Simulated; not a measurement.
{"formula": "SrAgIn", "space_group": "Pnma", "property": "plasma frequency and Fermi velocity", "method": {"name": "r²SCAN", "program": "The DFT code and BoltzTraP2 26.3.1", "known_error": "In our tests on 28 metals, its plasma frequencies missed the measured ones by 13% in the median and were mostly too high, most of all in the magnets Fe and FeSn, at 1.7 and 2.6 times the measured."}, "notes": ["BoltzTraP2 interpolated the bands from 780 irreducible k-points. The sums over the Fermi surface are at 300 K, without spin–orbit coupling. The plasma frequency is Drude's, unscreened. All electrons are taken to have one mean free path λ, which isn't calculated. Correlations that make electrons heavier are left out."], "structure": {"cell": {"a": 7.771, "b": 4.846, "c": 8.647}, "sites": [["Sr", "4c", 0.0268, 0.25, 0.1847], ["Ag", "4c", 0.2851, 0.25, 0.882], ["In", "4c", 0.1545, 0.25, 0.564]], "relaxed_in": "r²SCAN", "starting_structure": "a calculated one from the Open Quantum Materials Database"}, "values": {"plasma_frequency_eV": 3.11, "rms_fermi_velocity_1e5_m_per_s": 5.05, "resistivity_times_mean_free_path_1e-16_ohm_m2": 28.0, "lowest_plasma_frequency_eV": 2.7, "highest_plasma_frequency_eV": 3.35, "resistivity_times_mean_free_path_along_best_axis_1e-16_ohm_m2": 24.4, "resistivity_times_mean_free_path_along_worst_axis_1e-16_ohm_m2": 38.5}, "ground_state": {"method": "r²SCAN", "program": "dft", "energy_above_hull_meV_per_atom": 16, "magnetic_order": "none"}, "notes_on_the_results": {"notes": ["The plasma frequency is 3.35 eV along c, 3.23 along b and 2.70 along a, with a root mean square of 3.11. On their own k-mesh, these sums have 0.39 states per eV and atom at the Fermi level.", "The resistivity times λ is 24.4 × 10⁻¹⁶ Ω m² along b, 24.8 along c and 38.5 along a, with a harmonic mean of 28.0.", "The remaining notes are on the crystal's structure and ground state.", "The crystal lies 16 meV per atom above another structure of this formula, one from OQMD in space group Imm2."]}, "run_times": {"this_property": ["r²SCAN single point with band energies, 7 runs (12 atoms, 144 k-points): from 7 s (bands at 52 k-points) to 74 s (bands at 780 k-points) on 16 vCPUs, summing to 3.5 min.", "BoltzTraP2, band interpolation and Boltzmann transport, 4 runs (12 atoms): from 5 s (8 bands, 52 irreducible k-points) to 10 s (10 bands, 780 irreducible k-points) on 4 vCPUs (Intel Xeon), summing to 25 s.", "Together these used 58 vCPU-minutes."]}}